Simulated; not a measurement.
{"formula": "LiAcNbN3", "space_group": "C2/c", "property": "relaxed structure and formation energy", "method": {"name": "r²SCAN", "program": "dft", "known_error": "On compounds other than oxides and halides in our tests, it missed measured formation enthalpies by 0.06 eV per atom and volumes by 1.6% on average."}, "notes": ["A learned potential took the relaxation's first steps, and DFT finished it. No distortion of lower symmetry was looked for, except any that an order of spins or orbitals brings, so the crystal may be unstable against one.", "The values with spin–orbit coupling rest on a further run, with no atom moved. All the others leave it out.", "The hull is built from a list of measured and predicted phases of these elements, in the same method. Most of those were relaxed by a learned potential and then loosely by DFT, which in a few left the potential's cell as it was.", "In our tests the cohesive energies of 22 transition metals missed by 0.4 eV per atom on average, and a compound carries its elements' errors in proportion.", "A label such as N1 counts that element's sites, in the structure's order.", "The formation energy is relative to bcc Li, fcc Ac, bcc Nb and N₂ molecules.", "Our list of phases has no other structure of this formula, so none was compared.", "Actinium has no stable isotope, so this crystal is radioactive.", "The gap in r²SCAN is typically 20 to 30% too narrow, by our tests."], "structure": {"cell": {"a": 5.565, "b": 11.015, "c": 5.58, "beta": 101.43}, "sites": [["Li", "4e", 0, 0.063, 0.25], ["Ac", "4e", 0, 0.7644, 0.25], ["Nb", "4e", 0, 0.4502, 0.25], ["N", "4e", 0, 0.2704, 0.25], ["N", "8f", 0.2294, 0.4504, 0.9877]], "relaxed_in": "r²SCAN", "before_relaxation": {"source": "a calculated one from the Alexandria database", "space_group": "C2/c", "cell": {"a": 5.579, "b": 11.098, "c": 5.611, "beta": 101.68}, "sites": [["Li", "4e", 0, 0.0636, 0.25], ["Ac", "4e", 0, 0.7637, 0.25], ["Nb", "4e", 0, 0.4504, 0.25], ["N", "4e", 0, 0.2695, 0.25], ["N", "8f", 0.2316, 0.4484, 0.9878]]}}, "values": {"formation_energy_eV_per_atom": -1.272, "energy_above_hull_meV_per_atom": 9, "cohesive_energy_eV_per_atom": 5.59, "band_gap_eV": 1.29, "gap_is_direct": false, "least_direct_gap_eV": 1.59, "density_g_per_cm3": 7.31, "volume_Å3_per_atom": 13.97, "magnetic_order": "none", "formation_energy_with_spin_orbit_eV_per_atom": -1.27, "band_gap_with_spin_orbit_eV": 1.3, "least_direct_gap_with_spin_orbit_eV": 1.55, "dimensions_of_bonding": 3, "is_polar": false, "nearest_neighbours_Å": {"Nb–N": 1.98, "Li–N": 2.2, "Ac–N": 2.78}, "neighbours": {"Li": "5 N (2 at 2.20, 2 at 2.25 and 1 at 2.28 Å) [LiN₅ trigonal bipyramid]", "Ac": "8 N (4 at 2.78, 2 at 2.82 and 2 at 2.88 Å), 5 Li (1 at 3.29, 2 at 3.38 and 2 at 3.56 Å), 5 Nb (2 at 3.45, 1 at 3.46 and 2 at 3.66 Å) and 2 Ac at 3.54 Å [AcN₈ cube]", "Nb": "5 N (3 at 1.98 and 2 at 2.12 Å), 2 Nb at 3.00 Å, 4 Li (2 at 3.05 and 2 at 3.53 Å) and 5 Ac (2 at 3.45, 1 at 3.46 and 2 at 3.66 Å) [NbN₅ trigonal bipyramid]", "N1": "1 Nb at 1.98 Å, 1 Li at 2.28 Å and 4 Ac (2 at 2.78 and 2 at 2.82 Å)", "N2": "2 Nb at 1.98 and 2.12 Å, 2 Li at 2.20 and 2.25 Å and 2 Ac at 2.78 and 2.88 Å"}, "shortest_distances_of_other_pairs_Å": {"Li–Li": 3.12}, "lowest_mixture_of_other_formulas": [{"formula": "Ac3Nb2N6", "space_group": "I4/mmm", "share_of_atoms": 0.611, "formation_energy_eV_per_atom": -1.492, "structure_is_by_analogy": true}, {"formula": "Li7NbN4", "space_group": "Pa-3", "share_of_atoms": 0.222, "formation_energy_eV_per_atom": -0.898}, {"formula": "LiNbN2", "space_group": "Pnma", "share_of_atoms": 0.148, "formation_energy_eV_per_atom": -1.142, "structure_is_from": "the Materials Project"}, {"formula": "N2", "space_group": "Pa-3", "share_of_atoms": 0.018, "formation_energy_eV_per_atom": -0.016, "structure_is_from": "the Materials Project"}], "energy_above_that_mixture_meV_per_atom": 9}, "notes_on_the_results": {"notes": ["Through its 5 N, Li shares edges with 2 Li, 5 Ac and 2 Nb, and corners with 2 Ac and 5 Nb. Through its 8 N, Ac shares faces with 2 Ac, edges with 5 Li, 2 Ac and 5 Nb, and corners with 2 Li, 4 Ac and 2 Nb. Through its 5 N, Nb shares edges with 2 Li, 5 Ac and 2 Nb, and corners with 5 Li and 2 Ac.", "No moments survive from a start with parallel spins.", "The band gap is indirect, from Γ to the zone-boundary point k = (0, 1, 0). The least direct gap lies at the zone-boundary point k = (0, 1, 0). Here k is in the reciprocal axes of the conventional cell."]}, "run_times": {"relaxation_and_ground_state": ["The learned potential PET-MAD, first guess at the structure, which DFT may not use (12 atoms): 9 s on 4 vCPUs (AMD EPYC).", "r²SCAN single point, 3 runs (12 atoms): from 14 s (36 k-points) to 45 s (288 k-points) on 4 vCPUs (Intel Xeon), summing to 1.7 min.", "r²SCAN relaxation (12 atoms, 60 k-points, 9 steps): 84 s on 4 vCPUs (Intel Xeon).", "r²SCAN single point with band energies, 2 runs (12 atoms, 60 k-points): 19 s (bands at 10 k-points) and 33 s (bands at 94 k-points) on 4 vCPUs (Intel Xeon).", "r²SCAN+SOC single point with band energies (12 atoms, 36 k-points, bands at 12 k-points): 36 s on 16 vCPUs (Intel Xeon).", "Together these used 26 vCPU-minutes."]}}